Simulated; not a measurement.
{"formula": "Fr2PdSe2", "space_group": "Immm", "property": "refractive index and optical absorption", "method": {"name": "r²SCAN+rVV10 by independent particles, moved to HSE06's gap, without excitons, local fields, phonons or spin–orbit coupling", "program": "dft", "known_error": "In our tests on 54 crystals with direct gaps over 1.2 eV, it missed the refractive index measured below the gap by 3% on average, while Abbe numbers were about a quarter too high, and absorption near the edge was often only half the measured."}, "notes": ["The onsets share the error of HSE06's gap. In our tests on nine compounds of Pd, Pt or Ir without moments, none an oxide, fluoride or chloride, HSE06 missed the measured gap by 0.3 eV on average, either way.", "Coordinates of k are in the reciprocal axes of the conventional cell.", "The remaining notes are on the crystal's structure and ground state.", "Nearly all the compounds of Fr from which the hull is built are copies of like elements' compounds, so a missing competing phase is likelier than usual."], "caution": "The crystal's structure or ground state is in some doubt; see the notes after the results.", "values": {"refractive_index_at_long_wavelengths": 2.45, "electronic_permittivity": 5.99, "refractive_index_at_589_nm": 2.75, "refractive_index_at_589_nm_by_polarisation": {"along a": 3.25, "along b": 2.64, "along c": 2.25}, "birefringence_at_long_wavelengths": 0.622, "birefringence_at_589_nm": 1.0, "abbe_number": null, "onset_of_direct_absorption_at_1_per_μm_eV": 2.5, "onset_above_band_gap_eV": 0.74, "onset_of_direct_absorption_at_10_per_μm_eV": 2.91, "direct_absorption_at_589_nm_per_μm": 0, "efficiency_of_an_ideal_solar_cell_0.5_μm_thick_by_direct_absorption_percent": 8.3}, "structure": {"cell": {"a": 3.876, "b": 7.852, "c": 10.862}, "sites": [["Fr", "4i", 0, 0, 0.3067], ["Pd", "2b", 0, 0.5, 0.5], ["Se", "4g", 0, 0.204, 0]], "relaxed_in": "r²SCAN+rVV10", "starting_structure": "a guess, made by putting other elements into another crystal's structure, with its cell estimated from like compounds, by learned potentials and a fit to DFT's volumes"}, "ground_state": {"method": "r²SCAN+rVV10", "program": "dft", "energy_above_hull_meV_per_atom": 0, "magnetic_order": "none"}, "notes_on_the_results": {"notes": ["Every transition is moved up by 0.85 eV, which makes the least direct gap 2.38 eV, as in HSE06. The band gap in HSE06 is 1.76 eV, and without phonons nothing is absorbed between the two.", "The transition across r²SCAN+rVV10's least direct gap, at the zone-boundary point k = (0.5, 0.5, 0.5), is forbidden or nearly so: its Kane energy 2|p|²/m is under 0.01 eV. The first transition at that point whose mean Kane energy is 1 eV or more lies 2.15 eV higher.", "Some polarisation reaches 1 per μm at 2.47 eV, and at 2.59 eV all of them do, a spread of 0.12 eV. By axis, it is first reached at 2.59 eV along a, 2.49 eV along b and 2.47 eV along c.", "Up to 9 eV, the mean ε₂, smoothed by 0.1 eV, has peaks of 11 at 3.1 eV, 6.0 at 5.0 eV and 3.9 at 7.6 eV.", "The mean index rises by 0.4551 from 656 to 486 nm, for an Abbe number of 3.8, which doesn't count, since the crystal absorbs at or near those wavelengths.", "Sunlight (AM1.5G) offers 20.9 mA/cm² above the band gap of 1.76 eV, of which a film 500 nm thick on a mirror, with no reflection at its front, absorbs 6.3 by direct transitions. With only the radiative loss of a perfect absorber with that gap, a film's efficiency would be 8.3%. With so indirect a gap a real film also absorbs with a phonon's help, as silicon does, and could be far more efficient.", "The remaining notes are on the crystal's structure and ground state.", "At its size, the gap in r²SCAN+rVV10 is typically 20 to 40% too narrow, by our tests, and can be under half the real one."]}, "run_times": {"this_property": ["HSE06 single point with band energies (5 atoms, 128 k-points, bands at 3 k-points): 28 s on 16 vCPUs (Intel Xeon).", "r²SCAN+rVV10 single point with independent-particle optics, 2 runs (5 atoms, 135 k-points): 34 s (1 k-point for the optics, 16 empty bands) and 3.7 min (35 empty bands, k·p interpolation between the k-points) on 4 vCPUs (Intel Xeon).", "Together these used 25 vCPU-minutes."]}}